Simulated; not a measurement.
{"formula": "CsLiCdP2O7", "space_group": "Pmc2_1", "property": "point defect", "of": {"defect": "Cd vacancy"}, "method": {"name": "r²SCAN supercell at one k-point, searched from several starting structures in PBEsol, corrected for its size, and set against HSE06's band edges", "program": "VASP 6.6.1, with our DFT code for the band edges and the permittivity, and pydefect 0.10.1 for the correction"}, "notes": ["Charges from +2 to −2 were calculated, in a supercell of 96 atoms whose images lie 10.7 Å apart. There, at one mean-value k-point, away from Γ, VASP relaxed 51 defect structures with PBEsol, and then, with r²SCAN, the best at each charge that the defect held. A relaxation stops, often at its first step in the second functional, once it is predicted to gain under 4 meV more in the first or 8 meV in the second, and that gain is counted. One that runs out of steps may have up to 50 meV left. The size correction (after Kumagai and Oba) uses a static permittivity of 6.5 to 7.6 by axis.", "Only the nearest neighbours are listed, so longer bonds may be left out.", "The remaining notes are on the crystal's structure and ground state.", "The gap in r²SCAN is typically 20 to 30% too narrow, by our tests."], "caution": "Some of these results are doubtful; see the notes after them.", "structure": {"cell": {"a": 12.69, "b": 5.341, "c": 10.612}, "sites": [["Cs", "2a", 0, 0.0204, 0], ["Cs", "2b", 0.5, 0.4758, 0.2561], ["Li", "4c", 0.25, 0.479, 0.0134], ["Cd", "4c", 0.249, 0.0845, 0.7238], ["P", "4c", 0.1178, 0.4683, 0.2558], ["P", "4c", 0.3817, 0.0122, 0.498], ["O", "2a", 0, 0.4534, 0.8007], ["O", "2b", 0.5, 0.0637, 0.0414], ["O", "4c", 0.1202, 0.1848, 0.2571], ["O", "4c", 0.1379, 0.4106, 0.6278], ["O", "4c", 0.1894, 0.4064, 0.8527], ["O", "4c", 0.3123, 0.1735, 0.0694], ["O", "4c", 0.3594, 0.2746, 0.5469], ["O", "4c", 0.379, 0.0144, 0.8558]], "relaxed_in": "r²SCAN", "starting_structure": "a calculated one from the Materials Cloud three-dimensional crystals database, as copied in the data set Massive Atomic Diversity"}, "values": {"stable_charges": null, "transition_levels": null, "formation_energy_with_fermi_level_at_valence_band_top_eV": null, "formation_energy_with_fermi_level_in_mid_gap_eV": null}, "ground_state": {"method": "r²SCAN", "program": "our DFT code", "energy_above_hull_meV_per_atom": 0, "magnetic_order": "none"}, "notes_on_the_results": {"notes": ["The band edges are HSE06's, by our DFT code, 5.6 eV apart. Aligned by the mean electrostatic potential, HSE06's valence-band top lies 0.81 eV below r²SCAN's, and its conduction-band bottom 0.35 eV above r²SCAN's, whose gap is 4.47 eV with the supercell's settings. Unless it is said below, a deep level stays put while those edges move, so its depth changes by that edge's shift.", "The defect's levels aren't settled, since at a charge of 0 a run didn't finish or didn't settle, and at a charge of +2 the whole cell rearranged. Started from the same rearrangement, the perfect supercell gains nothing that matters in PBEsol, so the rearrangement is the defect's own, and reaches too far for this cell.", "The study goes on without counting those runs of the defect, so none of the numbers below is settled. As the Fermi level rises through the gap, the defect's charge goes from +1 to −1, then −2. (+1/−1) isn't settled: at a charge of 0, a state that holds its hole may be missing. The charge of +1 may not be stable at all, since the state at a charge of 0 may lie lower. (−1/−2) lies 2.65 eV above the valence-band top and 2.98 eV below the conduction-band bottom: its hole traps itself on a pair of O that were 2.53 Å apart. That comes from the closed shell's own orbital, counted from the band edge, which avoids the self-interaction that spreads such a carrier. This level moves with that edge, so HSE06's shift is no part of its depth.", "At a charge of −2, its 6 nearest O (at first 2.20 to 2.55 Å away) move by up to 0.5 Å outwards. At a charge of +1, with one unpaired electron and 74% of the atoms' spin on four O, one O atom nearby moves 1.7 Å towards the site, and then has 1 P at 1.50 Å and 1 Li at 2.00 Å, while 2 other O atoms move 1.0 to 1.6 Å, and two O have formed a bond of 1.52 Å. At a charge of −1 the defect has the trapped hole. It is shared by two O, which close from 2.53 to 2.31 Å and hold 63% and 28% of its orbital.", "Formation energy, not settled: 1.32 eV with the Fermi level in mid-gap (3.29 eV at the valence-band top and −4.31 eV at the conduction-band bottom), under the conditions of growth that favour the defect most, with a chemical potential, counted from the element at 0 K, of −2.41 eV for Cd, in equilibrium with O₂ gas at 1000 K and 1 bar and solid CsLiP₂O₆ from the Materials Project. Under the conditions that favour it least, it costs 2.41 eV more. Where the energy is below zero, the defect would form until it had moved the Fermi level.", "At a charge of −1 the defect can capture an electron from the conduction-band bottom, which frees 2.98 eV. Its luminescence isn't settled, since its levels aren't, so these numbers are only for information. The atoms then move, by 5.3 amu^½ Å in mass-weighted distance, and give 1.38 eV to phonons, so the emission peaks at 1.60 eV. Of that relaxation, 0.37 eV is the correction for the cell's size, mostly for the ions' polarisation beyond it. The motion and its forces are only those within the cell. By the forces that set off that motion, the phonons' mean energy is 79 meV, and so the Huang–Rhys factor is 17. That makes the band 0.78 eV wide at half its height in the cold, and 0.82 eV at 300 K. The two states' parabolas cross 0.46 eV up, which is the classical barrier to capture without light. Any error in HSE06's gap passes into these energies.", "At a charge of +2 and 0 at least one starting structure didn't settle, or rearranged the whole cell, and is left out. At a charge of 0 or above, the vacancy's holes can bond the anions around it in many ways. So further starting structures brought those anions together, or moved one towards the empty site. The most promising new structures, if any, were also relaxed in r²SCAN, and count where it finds them clearly lower. A still lower one isn't ruled out.", "These further numbers aren't settled. A state at a charge of +2 isn't counted, since the whole cell rearranged. A state at a charge of 0 isn't counted, since this method can't put a further, loosely held hole on the same footing as the trapped first one. If they are counted, then by r²SCAN's own states, at +2, +1, 0, −1 and −2, without the trapped one, (+2/0) lies 0.67 eV above the valence-band top, and (0/−1) lies 1.21 eV above the valence-band top."], "on_the_method": {"known_error": "This sort of defect wasn't checked systematically, but donors' levels deeper than 0.1 eV were 0.4 eV from measured ones on average, and anion vacancies' 0.6 eV; formation energies were 0.5 eV off for Schottky and Frenkel pairs, nearly all in halides, and a like calculation of neutral oxygen vacancies was 0.8 eV off."}}, "run_times": {"this_property": ["Our DFT code, r²SCAN single point (48 atoms, 16 k-points): 40 s on 4 vCPUs (AMD EPYC).", "Our DFT code, HSE06 single point with band energies (48 atoms, 8 k-points, bands at 1 k-point): 2.8 min on 32 vCPUs (AMD EPYC).", "Our DFT code, r²SCAN single point with band energies (48 atoms, 32 k-points, bands at 4 k-points): 22 s on 16 vCPUs (Intel Xeon).", "Our DFT code, r²SCAN DFPT Γ-point phonons, permittivity and Born charges with their ground state (48 atoms, 16 k-points, further k-points of its own for the field's response): 4.1 min on 16 vCPUs (AMD EPYC).", "pydefect, finite-size charge corrections, 47 runs: 2 to 7 s each on 4 vCPUs, summing to 1.9 min.", "Its runs, timed or not, include those on the perfect crystal, and any on an element, but not those behind its hull of competing phases."]}}